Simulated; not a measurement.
{"formula": "InSe", "space_group": "P6_3/mmc", "property": "vacancy", "of": {"defect": "In vacancy", "charge": 0}, "method": {"name": "r²SCAN+rVV10 supercell, relaxed in a fixed cell", "program": "dft", "known_error": "In 25 pure metals the vacancy's energy was 0.3 eV from the measured one on average and up to 1.1 eV off, and five vacancies other than O's in compounds with a gap were 0.2 to 1.1 eV too low; no alloy or metallic compound was checked, and of magnetic compounds only two oxides, whose O vacancies were 0.3 and 0.9 eV too high."}, "notes": ["It is in a supercell of 72 atoms that repeats every 12.0 Å.", "In the compound the chemical potential of In is at most its element's, and wherever it is lower, the vacancy costs less by as much.", "This functional tends to spread holes that may really be localised, with a distortion and a deep level, and no starting structure was made to localise a single one.", "Only the neutral defect was calculated, though in a crystal with a gap a charged one may cost less."], "caution": "Some of these results are doubtful; see the notes after them.", "values": {"formation_energy_with_its_atom_put_in_its_element_eV": 2.63, "the_same_with_no_atom_moved_eV": 4.0, "element_as": "fcc In (space group Fm-3m)", "change_of_net_moment_muB": null}, "structure": {"cell": {"a": 4.017, "c": 16.931}, "sites": [["In", "4f", "1/3", "2/3", 0.1677], ["Se", "4f", "1/3", "2/3", 0.5928]], "relaxed_in": "r²SCAN+rVV10", "starting_structure": "a calculated one from the Materials Project"}, "ground_state": {"method": "r²SCAN+rVV10", "program": "dft", "energy_above_hull_meV_per_atom": 0, "magnetic_order": "none"}, "notes_on_the_results": {"notes": ["Relaxing moves the nearest atoms: 3 Se by 0.50 Å inwards; 1 In by 1.39 Å inwards. The distances that shorten by 0.4 Å or more, to under 3.6 Å, are 3 In–Se from 4.67 to 2.91 Å and 6 Se–Se from 4.02 to 3.50 Å. Further out, 3 Se move by 0.6 Å.", "It has no moment in this cell, where both spins share an odd number of electrons equally, though a lone vacancy would have at least one unpaired. The crystal's gap in r²SCAN+rVV10 is 0.85 eV, and the vacancy leaves 1.0 holes in the valence band or near it. Electrons or holes crowd the band of so small a cell, and an estimate of that, 0.15 eV, has been taken off the energy. Even so, the vacancy's energy can lie 0.5 eV from a lone one's.", "A learned potential (PET-OMat) gave DFT its first guess, and found no other low minimum by pushing the atoms around this vacancy. A further starting structure for DFT had a new bond between two of the vacancy's anions. That gave no clearly lower form. Also relaxed: the same site from the undistorted crystal, 0.56 eV higher (its largest move is In's 1.47 Å and its shortest new contact is In–Se at 2.95 Å).", "The remaining notes are on the crystal's structure and ground state.", "At its size, the gap in r²SCAN+rVV10 is typically 20 to 40% too narrow, by our tests, and can be under half the real one."]}, "run_times": {"this_property": ["The learned potential PET-OMat, relaxations of a supercell with a vacancy (71 atoms, 1 defect position): 51 s on 16 vCPUs (AMD EPYC).", "r²SCAN+rVV10 relaxation in a fixed cell, 4 runs (2×2×2 k-mesh): from 47 s (71 atoms, 4 steps) to 5.4 min (71 atoms, 11 steps) on 16 vCPUs, summing to 11 min.", "r²SCAN+rVV10 single point, 8 runs (71 atoms): from 42 s (2×2×2 k-mesh) to 2.4 min (2×2×2 k-mesh, spin-polarised) on 16 vCPUs (AMD EPYC), summing to 11 min.", "r²SCAN+rVV10 single point, 2 runs (8 atoms): 9 s (243 k-points) and 9 s (72 k-points) on 4 vCPUs (AMD EPYC).", "Together these used 6.1 vCPU-hours.", "Its runs, timed or not, include those on the perfect crystal, but not any shared ones behind its element's energy."]}}